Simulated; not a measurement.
{"property": "XPS core-level shifts at a defect", "host": "wurtzite AlN", "formula": "AlN", "space_group": "P6_3mc", "defect": "Ge on a site of Al next to Sc on a site of Al", "symbol": "Ge_Al–Sc_Al(-1)", "charge": -1, "series": ["Core-level shifts of Ge in wurtzite AlN", "Core-level shifts of Sc in wurtzite AlN", "Core-level shifts of the host's atoms around a guest on a site of Al next to Sc on a site of Al in wurtzite AlN"], "method": "Every value is calculated by DFT, and not measured, in the plane-wave PAW program VASP 6.6.1. The cell has 160 sites, on a lattice from r²SCAN in our DFT code, with one mean-value k-point, a cutoff of 410 eV, a finer grid for the density than usual and the PAW files Al_GW, Ge_d_GW, N and Sc_sv. The start is the lowest state of this charge in an earlier search of many sites, shapes and spins, in r²SCAN and HSE06. Its relaxation is in the meta-GGA r²SCAN, as a closed shell. That state's bonds, charges and core levels are used to choose at most three atoms, within 5.5 Å of the defect. On that structure, r²SCAN, the screened hybrid HSE06 and the GGA PBEsol give each one's binding energy as the difference of two total energies (ΔSCF), without and with a whole core hole. Its electron leaves the cell, the valence electrons relax, and the atoms and the other core electrons are held. The hole has no spin, and there is no spin–orbit coupling. Such an energy holds a constant of the PAW file, so only its shift is given, from a reference in the same supercell. Our own code aligns each cell with the perfect one by its far atoms' core levels, and takes out the potential of a charged defect's images, as Kumagai and Oba's point charges (Phys. Rev. B 89, 195205) in the crystal's calculated static permittivity. Bader charges are from critic2, with the smooth valence density summed in the whole density's basins, so they can differ from all-electron ones. The warm-ups start from neutral atoms' density, which in a charged cell draws a harmless warning from VASP's mixer (BRMIX).", "definitions": "A positive shift is to a higher binding energy. It's that between two peaks of one sample, with one Fermi level, in the limit of few defects. A defect that moves the Fermi level also moves all the peaks together, which isn't counted. A charged defect's own potential is counted, with no screening by free carriers or by a nearby defect of the other sign. The initial-state part is from the Kohn–Sham core level in the ground state, and the screening part is the rest, which is negative where the electrons screen the hole better than at the reference. The final state is the one that an SCF with a closed shell reached, and there are no satellites, widths or intensities. Few atoms lie beside a dilute defect, so a shift doesn't show that its peak could be seen. A small v is a vacancy.", "lab_check": "This method missed its lab check, whose mark was a mean miss of 25%. On 36 shifts of a host's atom with one or two known bonds changed, r²SCAN's mean miss was 0.63 eV, or 56% of the measured shifts' mean size (59% in HSE06 and 52% in PBEsol). Of the 34 that were measured at 0.3 eV or more, it gave 33 the right sign and 1 almost no shift, but it gave the smaller shift of Si–H in silicon the wrong sign. All are lines of O, C, Si, Ge or As, so no metal's line was checked, and none was measured at a lone defect in a bulk crystal. They are of the same bond at a surface, at an interface or in a film, where its strain, screening and charge differ. Our shift was too large in 13 of the 14 where our defect was charged (mostly O–H), and too small in 15 of the 22 where it was neutral. On 6 shifts between two forms of a guest, mostly in heavily doped or implanted samples, r²SCAN's mean miss was 2.55 eV (89%), with every sign right. Most of that miss is from two shifts in SiO₂ between forms of opposite charge, which it made about 2.5 times too large.", "known_error": "In our tests in r²SCAN, a cell about twice as large moved 35 shifts at 16 charged defects by a mean 0.02 eV (1.5% of their mean size) and at most 0.08, and 12 shifts at 6 neutral ones by a mean 0.04 eV (6%) and at most 0.15, at a deep defect in silicon. A cutoff of 600 eV with harder PAW files for the light elements moved 20 shifts by a mean 0.01 eV (0.7%). Like atoms' core levels in the perfect cells differ by up to 0.04 eV, and mostly by under 0.01, so a shift of under 0.1 eV means little. Searching 61 defects again, with three times the random moves, found a lower state at 7 of their 183 stable charges (4%).", "lines": [{"line": "Ge 2p", "atom": "Ge1", "which": "the defect's own Ge", "neighbours_in_r²SCAN": "3 N at 1.99 Å", "Bader_charge_in_r²SCAN_e": 1.0, "against": "the line of Ge_Al(+1) in the same crystal", "shift_eV": {"r²SCAN": -2.35, "HSE06": -2.32, "PBEsol": -2.24}, "agreement_between_methods": "The three methods agree on the sign. They span 0.11 eV, or 5% of their mean size.", "parts_in_r²SCAN_eV": {"initial_state": -2.11, "screening": -0.24}, "alignment_and_images_included_in_r²SCAN_eV": -0.78, "reference_sites_in_r²SCAN": [{"neighbours": "4 N at 1.87 to 1.88 Å", "Bader_charge_e": 2.03}]}, {"line": "Sc 2p", "atom": "Sc2", "which": "the defect's own Sc", "neighbours_in_r²SCAN": "4 N at 1.99 to 2.14 Å", "Bader_charge_in_r²SCAN_e": 1.83, "against": "the line of Sc_Al(0) in the same crystal", "shift_eV": {"r²SCAN": -0.98, "HSE06": -1.04, "PBEsol": -0.92}, "agreement_between_methods": "The three methods agree on the sign. They span 0.12 eV, or 12% of their mean size.", "parts_in_r²SCAN_eV": {"initial_state": -0.76, "screening": -0.22}, "alignment_and_images_included_in_r²SCAN_eV": -0.39, "reference_sites_in_r²SCAN": [{"neighbours": "4 N at 2.04 to 2.08 Å", "Bader_charge_e": 1.86}]}, {"line": "N 1s", "atom": "N6", "which": "the N whose bonds the defect changes most, or one of several such, which is on or near a site of its own, 2.0 Å from the nearest part of the defect", "neighbours_in_r²SCAN": "3 Al at 1.89 to 1.90 Å and 1 Ge at 1.99 Å", "Bader_charge_in_r²SCAN_e": -2.18, "against": "the line of N in the perfect crystal", "shift_eV": {"r²SCAN": -0.3, "HSE06": -0.27, "PBEsol": -0.3}, "agreement_between_methods": "The three methods agree on the sign. They span 0.03 eV, or 10% of their mean size.", "parts_in_r²SCAN_eV": {"initial_state": 0.08, "screening": -0.38}, "alignment_and_images_included_in_r²SCAN_eV": -0.36, "reference_sites_in_r²SCAN": [{"neighbours": "4 Al at 1.89 to 1.90 Å", "Bader_charge_e": -2.41}]}], "structure_in_r²SCAN": {"shape": "One Ge lies on a 4-fold site of Al, with 3 N at 1.99 Å. One Sc lies on a 4-fold site of Al, with 4 N at 1.99 to 2.14 Å. Those two atoms are 2.78 Å apart. Of the host's other atoms, these have drawn together: Al–N from 3.08 to 1.97 Å.", "largest_force_eV_per_Å": 0.03, "triplet_above_the_closed_shell_at_this_structure_and_k_point_eV": 2.08, "nearest_and_most_shifted_atoms": {"columns": "atom, x, y and z (Å from the defect's middle), Bader charge (e), and initial-state shift (eV; Al 2p, Ge 2p, N 1s and Sc 2p) from its own site in the perfect crystal, or for one of the defect's own atoms from its reference", "rows": ["Ge1 0.658 0.380 -1.165 +1.00 -2.11", "Sc2 -0.658 -0.380 1.165 +1.83 -0.76", "N3 1.025 0.596 1.580 -2.22 -2.09", "N4 2.318 -0.449 -1.887 -2.19 +0.08", "N5 -0.912 -0.526 -1.989 -2.21 -0.32", "N6 0.773 2.234 -1.883 -2.18 +0.08", "N7 -2.440 0.534 0.590 -2.29 -0.68", "N8 -0.758 -2.383 0.588 -2.29 -0.68", "N9 -0.817 -0.472 3.301 -2.29 -1.04", "Al10 0.837 0.485 3.536 +2.44 -0.68", "Al11 -0.795 -2.286 -1.285 +2.41 -0.40", "Al12 -2.382 0.454 -1.285 +2.41 -0.40", "Al13 -0.769 3.118 -1.220 +2.41 -0.22", "Al14 2.313 -2.227 -1.229 +2.41 -0.18", "Al15 2.453 -0.462 1.430 +2.41 -0.82", "Al16 0.824 2.361 1.431 +2.40 -0.82", "N17 2.492 -0.541 3.325 -2.40 -1.04", "N18 0.773 2.432 3.327 -2.40 -1.04", "N19 0.798 0.460 5.591 -2.40 -0.70"]}, "references": {"Ge_Al(+1)": "One Ge lies on a 4-fold site of Al, with 4 N at 1.87 to 1.88 Å.", "Sc_Al(0)": "One Sc lies on a 4-fold site of Al, with 4 N at 2.04 to 2.08 Å."}, "primitive_cell_Å": ["3.1071 0.0000 0.0000", "-1.5536 2.6908 0.0000", "0.0000 0.0000 4.9789"], "supercell_matrix": [[-4, 0, 0], [1, -2, 2], [2, 5, 0]], "nearest_image_Å": 12.4}, "run_times": ["r²SCAN relaxation in VASP, with core levels and a triplet's single point, 3 runs (160 atoms): 377 to 597 s each on 16 vCPUs (AMD EPYC, Intel Xeon).", "r²SCAN relaxation of the perfect cell in VASP, with core levels (160 atoms): 212 s on 16 vCPUs (AMD EPYC).", "r²SCAN single point in VASP, and its Bader charges in critic2, 4 runs (160 atoms): 296 to 461 s each on 16 vCPUs (AMD EPYC, Intel Xeon).", "r²SCAN single points without a core hole and with each, in VASP, from a semilocal warm-up, 4 runs (160 atoms): 349 to 1,215 s each on 16 vCPUs (AMD EPYC, Intel Xeon).", "HSE06 single point without a core hole, in VASP, from a semilocal warm-up, 4 runs (160 atoms): 470 to 840 s each on 16 vCPUs (AMD EPYC).", "HSE06 single point with a core hole, in VASP, from a semilocal warm-up, 6 runs (160 atoms): 332 to 1,776 s each on 16 vCPUs (AMD EPYC, Intel Xeon).", "PBEsol single points without a core hole and with each, in VASP, from a semilocal warm-up, 4 runs (160 atoms): 110 to 687 s each on 16 vCPUs (AMD EPYC, Intel Xeon).", "PBEsol single point without a core hole, in VASP, from a semilocal warm-up (160 atoms): 184 s on 16 vCPUs (AMD EPYC)."]}